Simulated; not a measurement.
{"formula": "C4H4CuN4O6", "space_group": "Pmna", "property": "relaxed structure and formation energy", "method": {"name": "r²SCAN+rVV10", "program": "dft", "known_error": "On molecular and organic crystals with hydrogen in our tests, none with a Hubbard U, it put 14 formation energies 0.1 eV per atom below their measured enthalpies, and made volumes 5% too small, on average. Its competing phases and elements may have used any of our builds. Put on one zero, their energies agreed within 0.13 meV per atom in nine of ten, but about one magnetic run in fifty ended in another state."}, "notes": ["A learned potential took the relaxation's first steps, and DFT finished it. No distortion of lower symmetry was looked for, except any that an order of spins or orbitals brings, so the crystal may be unstable against one.", "The hull is built from a list of measured and predicted phases of these elements, in the same method. Most of those were relaxed by a learned potential and then loosely by DFT, which in a few left the potential's cell as it was.", "In our tests the cohesive energies of 22 transition metals missed by 0.4 eV per atom on average, and a compound carries its elements' errors in proportion.", "The formation energy leaves out zero-point energy, which matters with so much hydrogen.", "An organic compound can lie far above the hull and still keep, since its bonds change only over high barriers.", "The groups are judged by their atoms' distances, and leave out bonds to metals.", "A label such as O1 counts that element's sites, in the structure's order.", "The formation energy is relative to fcc Cu, graphite, O₂ molecules, N₂ molecules and H₂ molecules.", "Our list of phases has no other structure of this formula, so none was compared.", "r²SCAN binds monovalent Cu in oxides too weakly against divalent Cu and the metal, by about 0.1 eV for each Cu atom in our test against measurement. So it makes Cu₂O unstable against CuO and Cu, though the real one is stable.", "Its gap is called direct or indirect in the zone of the magnetic cell, which is twice as large as the crystal's primitive cell and folds its bands.", "Without a U, the gap in r²SCAN+rVV10 of a compound with moments on an open d shell can be several times too narrow.", "r²SCAN+rVV10 can choose the wrong magnetic order, or give one to a crystal that really has none."], "structure": {"cell": {"a": 6.624, "b": 5.085, "c": 11.557}, "sites": [["Cu", "2a", 0, 0, 0], ["C", "8i", 0.1045, 0.1731, 0.4357], ["O", "4h", 0, 0.0137, 0.8272], ["O", "4h", 0, 0.3309, 0.7015], ["O", "4h", 0, 0.4194, 0.886], ["N", "4e", 0.2941, 0, 0], ["N", "4h", 0, 0.2625, 0.8032], ["H", "8i", 0.19, 0.3102, 0.3836]], "relaxed_in": "r²SCAN+rVV10", "before_relaxation": {"source": "a measured one from the Crystallography Open Database", "space_group": "Pmna", "cell": {"a": 6.701, "b": 5.119, "c": 11.635}, "sites": [["Cu", "2a", 0, 0, 0], ["C", "8i", 0.1037, 0.171, 0.4354], ["O", "4h", 0, 0.0124, 0.828], ["O", "4h", 0, 0.3311, 0.7047], ["O", "4h", 0, 0.413, 0.8886], ["N", "4e", 0.295, 0, 0], ["N", "4h", 0, 0.2596, 0.8052], ["H", "8i", 0.1868, 0.306, 0.3847]]}}, "values": {"formation_energy_eV_per_atom": -0.219, "energy_above_hull_meV_per_atom": 595, "cohesive_energy_eV_per_atom": 4.46, "band_gap_eV": 1.72, "gap_is_direct": true, "least_direct_gap_eV": 1.72, "density_g_per_cm3": 2.28, "volume_Å3_per_atom": 10.24, "magnetic_order": "antiferromagnetic", "kind_of_order_is_decided_in_this_method": true, "net_moment_μB_per_formula_unit": 0.0, "covalent_groups_of_non_metals_per_formula_unit": {"C4H4N2": 1, "NO3": 2}, "dimensions_of_bonding": 1, "is_polar": false, "nearest_neighbours_Å": {"C–H": 1.08, "O–N": 1.23, "C–N": 1.33, "Cu–N": 1.95}, "neighbours": {"Cu": "2 N at 1.95 Å and 4 O (2 at 2.00 and 2 at 2.51 Å)", "C": "1 H at 1.08 Å, 1 N at 1.33 Å and 1 C at 1.38 Å (N–C–C 120°)", "O1": "1 N at 1.30 Å and 1 Cu at 2.00 Å (N–O–Cu 104°)", "O2": "1 N at 1.23 Å", "O3": "1 N at 1.24 Å and 1 Cu at 2.51 Å (N–O–Cu 82°)", "N1": "2 C at 1.33 Å (119° apart) and 1 Cu at 1.95 Å", "N2": "3 O (1 at 1.23, 1 at 1.24 and 1 at 1.30 Å)", "H": "1 C at 1.08 Å"}, "lowest_mixture_of_other_formulas": [{"formula": "C3H3O3N3", "space_group": "C2/c", "share_of_atoms": 0.491, "formation_energy_eV_per_atom": -0.711, "structure_is_from": "the Materials Project"}, {"formula": "CO2", "space_group": "Pa-3", "share_of_atoms": 0.21, "formation_energy_eV_per_atom": -1.384, "structure_is_from": "the Materials Project"}, {"formula": "NH4HCO3", "space_group": "Pccn", "share_of_atoms": 0.175, "formation_energy_eV_per_atom": -0.965, "structure_is_from": "the Materials Project"}, {"formula": "N2", "space_group": "P4_2/mnm", "share_of_atoms": 0.07, "formation_energy_eV_per_atom": -0.047, "structure_is_from": "the Materials Project"}, {"formula": "Cu", "share_of_atoms": 0.053}], "energy_above_that_mixture_meV_per_atom": 595}, "measured": ["Measured at 100 K: a = 6.701 Å, b = 5.119 Å and c = 11.635 Å (Journal of the American Chemical Society, 2016; COD 4130017). The relaxed volume is 2.5% smaller. In the measured cell, the relaxed fractional coordinates put every atom within 0.05 Å of its measured place.", "Measured: volume 10.50 Å³/atom (100 K, diffraction)."], "notes_on_the_results": {"notes": ["Through its 4 O, Cu shares edges with 2 N. Through its 3 O, N2 shares an edge with 1 Cu. That count leaves out C.", "The strongest bonds, judged by their lengths, form chains, and the shortest contact between those is O–H at 2.43 Å. Between atoms other than H it is O–O at 2.76 Å.", "The relaxed crystal is itself among the listed phases, and the Materials Project or the COD lists a sample in its space group."]}, "run_times": {"relaxation_and_ground_state": ["The learned potential PET-MAD, first guess at the structure, which DFT may not use (38 atoms): 17 s on 4 vCPUs (Intel Xeon).", "r²SCAN+rVV10 single point, 12 runs (spin-polarised): from 9 s (38 atoms, 24 k-points, light settings) to 23 s (76 atoms, 18 k-points, light settings) on 16 vCPUs, summing to 3.0 min.", "r²SCAN+rVV10 single point (38 atoms, 24 k-points, light settings): 11 s on 4 vCPUs (AMD EPYC).", "r²SCAN+rVV10 relaxation, 5 runs (spin-polarised): from 21 s (38 atoms, 108 k-points, 2 steps) to 76 s (76 atoms, 60 k-points, 3 steps) on 16 vCPUs (AMD EPYC), summing to 3.0 min.", "r²SCAN+rVV10 single point with band energies, 3 runs (76 atoms, 60 k-points, spin-polarised): from 66 s (bands at 21 k-points) to 1.7 min (bands at 52 k-points) on 16 vCPUs (AMD EPYC), summing to 4.1 min.", "Together these used 2.7 vCPU-hours."]}}